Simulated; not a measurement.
{"formula": "Bi2S3", "space_group": "Pnma", "property": "Seebeck coefficient against doping and temperature", "of": {"carriers": "electrons"}, "method": {"name": "Boltzmann equation at a constant relaxation time, on r²SCAN's bands with spin–orbit coupling and without rVV10", "program": "Our DFT code and BoltzTraP2 26.3.1", "known_error": "In our only tests with gaps over 1 eV in r²SCAN, on three oxides and TiCoSb, whose gaps reach 2.2 eV, it fell short of all 14 measured coefficients, typically by a third. Our checks add no k-points between the lines that a note describes, so a value can occasionally be off by several times what they show, above all where many bands cross near an edge, as in a supercell."}, "notes": ["Each mass is that of one parabolic band with as many electrons and the same conductivity or Seebeck coefficient. Those are of the electrons alone, and count the undoped crystal's own among them.", "The values without an axis are for grains of all orientations side by side.", "While one sign of carrier conducts, the coefficient depends on how the relaxation time changes with energy, and not on its length. The second set of values has scattering in proportion to the density of states, which in doped crystals missed measurements by more, nearly always falling short, and sometimes had the wrong sign.", "The highest power factor is sought among the dopings of 10¹⁷ to 10²¹ per cm³ that give the coefficient the carriers' own sign, and leave the Fermi level within 0.5 eV of the gap.", "Doping only moves the Fermi level in the static crystal's bands, which is crude at 10²¹ per cm³. Phonon drag and polarons are left out, and whether the crystal can be so doped or so heated isn't calculated.", "The remaining notes are on the crystal's structure and ground state.", "Without spin–orbit coupling, the gap in r²SCAN+rVV10 of a compound of Pb, Bi or Po can be far wider than the real one, as it is in PbTe and Bi₂Te₃.", "With spin–orbit coupling a gap in r²SCAN+rVV10 is usually too narrow, so it needn't be nearer the real one than the gap without."], "caution": "Some of these results are doubtful; see the notes after them.", "values": {"net_doping_per_cm3": [1e+18, 1e+19, 1e+20, 1e+21], "seebeck_coefficient_microvolt_per_K": {"300 K": [-488, -291, -110, -24], "600 K": [-563, -365, -174, -49], "900 K": [-586, -414, -221, -76]}, "seebeck_coefficient_with_scattering_by_density_of_states_microvolt_per_K": {"300 K": [-459, -263, -83, 19], "600 K": [-523, -325, -129, 14], "900 K": [-553, -363, -166, -5]}, "seebeck_coefficient_by_axis_microvolt_per_K": {"a": {"300 K": [-477, -279, -93, 22], "600 K": [-539, -341, -146, 14], "900 K": [-561, -379, -182, -20]}, "b": {"300 K": [-497, -301, -122, -30], "600 K": [-583, -385, -195, -62], "900 K": [-609, -438, -245, -90]}, "c": {"300 K": [-495, -299, -118, -40], "600 K": [-568, -371, -176, -63], "900 K": [-577, -418, -225, -82]}}, "conductivity_over_relaxation_time_1e18_per_ohm_m_s": {"300 K": [0.039, 0.39, 3.8, 19], "600 K": [0.035, 0.35, 3.4, 18], "900 K": [0.031, 0.3, 2.8, 17]}, "conductivity_over_relaxation_time_by_axis_1e18_per_ohm_m_s": {"a": {"300 K": [0.05, 0.49, 4.4, 9.1], "600 K": [0.04, 0.39, 3.5, 9.1], "900 K": [0.031, 0.29, 2.5, 8.6]}, "b": {"300 K": [0.041, 0.41, 4.3, 33], "600 K": [0.042, 0.42, 4.2, 31], "900 K": [0.041, 0.39, 3.8, 29]}, "c": {"300 K": [0.025, 0.25, 2.6, 13], "600 K": [0.024, 0.24, 2.4, 13], "900 K": [0.022, 0.21, 2.0, 12]}}, "undoped_seebeck_coefficient_microvolt_per_K": {"600 K": -409, "900 K": -304}, "undoped_seebeck_coefficient_with_scattering_by_density_of_states_microvolt_per_K": {"600 K": -848, "900 K": -590}, "undoped_seebeck_coefficient_by_axis_microvolt_per_K": {"a": {"600 K": -648, "900 K": -433}, "b": {"600 K": -354, "900 K": -316}, "c": {"600 K": -200, "900 K": -146}}, "undoped_conductivity_over_relaxation_time_1e18_per_ohm_m_s": {"600 K": 0.00012, "900 K": 0.0084}, "undoped_conductivity_over_relaxation_time_by_axis_1e18_per_ohm_m_s": {"a": {"600 K": 0.00012, "900 K": 0.0072}, "b": {"600 K": 0.00015, "900 K": 0.011}, "c": {"600 K": 9.9e-05, "900 K": 0.0068}}, "undoped_carriers_of_each_sign_per_cm3": {"600 K": 2500000000000000.0, "900 K": 2e+17}, "fermi_level_above_the_conduction_band_bottom_eV": {"300 K": [-0.08, -0.02, 0.07, 0.31], "600 K": [-0.22, -0.1, 0.04, 0.3], "900 K": [-0.38, -0.2, -0.01, 0.28]}, "conductivity_mass_in_electron_masses": {"300 K": [0.73, 0.73, 0.75, 1.5], "600 K": [0.8, 0.8, 0.84, 1.6], "900 K": [0.95, 0.95, 1.0, 1.7]}, "seebeck_mass_in_electron_masses": {"300 K": [0.96, 0.95, 0.87, 0.8], "600 K": [0.86, 0.85, 0.82, 0.83], "900 K": [0.84, 0.84, 0.83, 0.87]}, "highest_power_factor_over_relaxation_time_1e10_W_per_m_K2_s": {"300 K": 4.9, "600 K": 10, "900 K": 15}, "doping_at_that_power_factor_per_cm3": {"300 K": 5e+19, "600 K": 1e+20, "900 K": 2e+20}, "seebeck_coefficient_at_that_power_factor_microvolt_per_K": {"300 K": -154, "600 K": -168, "900 K": -171}, "gap_of_these_bands_eV": 1.14}, "structure": {"cell": {"a": 11.361, "b": 3.987, "c": 11.076}, "sites": [["Bi", "4c", 0.0133, 0.25, 0.1743], ["Bi", "4c", 0.3393, 0.25, 0.9672], ["S", "4c", 0.0491, 0.25, 0.6286], ["S", "4c", 0.2141, 0.25, 0.3067], ["S", "4c", 0.3784, 0.25, 0.5572]], "relaxed_in": "r²SCAN+rVV10", "starting_structure": "a measured one from the Crystallography Open Database"}, "ground_state": {"method": "r²SCAN+rVV10", "program": "our DFT code", "energy_above_hull_meV_per_atom": 0, "magnetic_order": "none"}, "notes_on_the_results": {"notes": ["The undoped crystal's own electrons and holes change the coefficient by 10 μV/K or more up to 10¹⁸ per cm³ at 900 K, and the second set's often at heavier doping and lower temperature too. Those values hang on the gap, and on giving electrons and holes the same relaxation time. r²SCAN usually makes a gap too narrow.", "The bands have a gap of 1.14 eV, against a gap of 1.64 eV without spin–orbit coupling.", "Within 0.3 eV of their bottom, the conduction bands have minima at a point near k = (0, 0, 0.14) (2 valleys) and at Γ (one valley, 0.30 eV higher). Here k is in the reciprocal axes of the conventional cell. Valleys with a barrier of under 15 meV between them count as one. Where two bands cross, the interpolation can make the crossing look like a valley.", "The sums count the calculated bands' states within 1.2 eV of the band edges, with BoltzTraP2's limit on the Fermi function's argument (fd._FD_XMAX) set to 60. For the second set, our script finds the mean squared velocity at each energy in bins of 0.005 meV, on up to eight randomly shifted k-meshes.", "BoltzTraP2 interpolated the bands from 309 k-points that symmetry leaves distinct, and misses further points near the edges by about 1 meV. The crystal's lattice planes lie up to 11.4 Å apart, so each k-point near a band edge was put on a line of 12 across the zone, at right angles to those planes. As a check, the sums were repeated with lines of half as many, and with a Fourier series that is smoother from one line to the next, each time with other random shifts. That changes the given tables of Seebeck coefficients and conductivities by 3% or less, with a coefficient's size taken as at least 86 μV/K and at most 500.", "The undoped values hang on the gap, and the coefficient above all on the assumption that electrons and holes have the same relaxation time. At 600 K they hold only for a perfect crystal, since a real one's defects can outnumber so few carriers. At 300 K so few carriers cross the gap that they aren't given.", "The remaining notes are on the crystal's structure and ground state.", "Only estimates put some other structures of this formula higher, so one may still be lower. They rest partly on a stored DFT result in ABINIT's r²SCAN, shifted by a fit to the scale of our DFT code's r²SCAN+rVV10, and partly on a structure that a learned potential relaxed, and DFT didn't."]}, "run_times": {"this_property": ["Our DFT code, r²SCAN single point, 2 runs (20 atoms): 8 s (20 k-points) and 15 s (90 k-points) on 4 vCPUs (AMD EPYC).", "Our DFT code, r²SCAN single point with band energies, 3 runs (20 atoms, 20 k-points): from 5 s (bands at 22 k-points) to 7 s (bands at 44 k-points) on 16 vCPUs (AMD EPYC), summing to 19 s.", "Our DFT code, r²SCAN single point with band energies, 2 runs (20 atoms, 20 k-points, bands at 10 k-points): 9 s each on 4 vCPUs (AMD EPYC).", "Our DFT code, r²SCAN+SOC single point with band energies, 4 runs (20 atoms, 20 k-points): from 30 s (bands at 24 k-points) to 6.6 min (bands at 158 k-points) on 16 vCPUs, summing to 9.3 min.", "BoltzTraP2, band interpolation and Boltzmann transport, 3 runs (20 atoms, 21 bands): from 11 s (252 irreducible k-points) to 16 s (309 irreducible k-points) on 4 vCPUs (Intel Xeon), summing to 40 s.", "BoltzTraP2, band interpolation and search for valleys (20 atoms, 21 bands, 157 irreducible k-points): 3 s on 4 vCPUs (AMD EPYC).", "Together these used 2.7 vCPU-hours."]}}